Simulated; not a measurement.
{"property": "capture of carriers at a defect's level", "host": "monoclinic HfO₂", "formula": "HfO2", "space_group": "P2_1/c", "defect": "Te on a site of O", "symbol": "Te_O", "level": "(+3/+2)", "lies_on": "site 1 of O's 2 kinds (4 Hf at a mean 2.20 Å in the crystal)", "method": "Every value is calculated by DFT, and not measured, in our plane-wave PAW DFT code. Each is under its method's name: the screened hybrid HSE06; DD-r²SCAN, which is r²SCAN with a share of 1/ε∞ = 0.22 of unscreened exact exchange; the middle-range hybrid HISS; or plain r²SCAN, whose gap is too narrow. The cell has 144 sites, on r²SCAN's lattice, with one mean-value k-point and smooth cutoffs centred on 510 eV (HSE06 and HISS) and 540 eV (DD-r²SCAN and r²SCAN). Each charge's start came from a search of many sites, shapes and spins in r²SCAN and HSE06. HSE06 relaxed those starts. To find two states that a downhill path joins, one charge's structure is then given the other charge and relaxed. Each method relaxed both states at those spins, and followed each along the line through the minima, with closed shells kept unpolarised. Lower electronic states were searched for at both minima's structures, and not at the other points. The points take a looser SCF tolerance than the default, which moved a test's energy by under 0.2 meV. Where the carrier leaves its orbital on the defect, the difference of the two curves is extended as a straight line. Levels have Kumagai and Oba's correction (Phys. Rev. B 89, 195205), and count from that method's own band edges. The ions beyond the cell are added, as a second vibration that a point charge displaces, to the relaxation energies, Huang–Rhys factors, light, barriers and cross-sections. Cross-sections follow Alkauskas, Yan and Van de Walle (Phys. Rev. B 90, 075202), on each method's anharmonic curves. All take HSE06's electron–phonon coupling with the bands within 26 meV of the edge, uncorrected for the cell's charge, and a point charge's Sommerfeld factor at HSE06's harmonic mean mass. That analysis is by our own code. There is no spin–orbit coupling, dispersion term, vibrational entropy or narrowing of the gap by vibrations.", "lab_check": {"result": "This kind missed most of the marks that were set before it was compared with measurements. Only its levels passed. The figures are HSE06's, mostly for Si, Ge and GaN, and no gate oxide or silicon nitride was checked.", "levels": "Passed in HSE06 and DD-r²SCAN, and missed in the other two. 55 of 57 were found, and missed by 0.13 eV on average (10% of the gap), and by up to 0.67. DD-r²SCAN's missed by 0.13, HISS's by 0.18 and r²SCAN's by 0.28. Differences within a host missed by 0.14 eV, which is 90% of their mean size, though those over 0.2 eV had the right sign in 93% of pairs. The only three in oxides (Ga₂O₃ and ZnO) were all about 0.4 eV too shallow (34 to 71% of their depth). HSE06's gaps of GaN and AlN are 8% too narrow, and the other hybrids' 5 to 16% too wide. Oxides' gaps may be further off.", "relaxation_energies": "Missed. 20 were too large by 0.17 eV on average (53% of the measured mean), as an offset and not a factor, and the other hybrids' were larger still. In GaN about 0.07 eV of that comes from how the measured ones are defined. Changes within a host were good to 28%, and those over 0.1 eV had the right sign in 96% of pairs. Ten phonon energies were 37% too low, largely as they leave out the ions beyond the cell.", "light": "Missed. All 16 energies were too low, by 0.45 eV on average (17%; DD-r²SCAN's missed by 12% and HISS's by 11%) and by up to 1.3 in ZnO, though changes over 0.2 eV within a host all had the right sign. Ten widths in GaN were within 11% on average, but their order was unreliable.", "cross_sections": "Missed badly. 30 of 44 got a value. The 16 that release under three times their relaxation energy were off by a median factor of 10, and by up to 10⁵. The other 14 were off by a median factor of about 6,000, and by up to 10¹⁰ or more, nearly all too low, as were all 7 at attractive centres.", "barriers": "Missed. The cross-sections' own had a value for only 11, which missed by 0.02 eV on average, or as much as their size. Of the 16 classical barriers on the curves, 8 were under 0.1 eV, and the rest were 0.12 to 2.3 eV. So a high barrier or a small cross-section here doesn't show that the real capture is slow."}, "known_error": "A random sample, of 69 levels of 25 defects, was repeated in HSE06 in a cell about twice as large, at one k-point. In gaps over 2 eV the levels moved by 0.3% of the gap on average, the relaxation energies by 1.5% of their mean and the barriers by 5% of theirs. In narrower gaps those were 1.3%, 7% and 27%, the last mostly in a few cases. Cross-sections typically moved under twofold, but at worst by over 10⁵ (in Ge). By the later, fuller set of those repeats, about one in nine distances between the minima, and one in seven Huang–Rhys factors, moved by 10% or more. Searching 26 crossings in all coordinates changed their barriers by about 20% of their mean, and lowered 5 by over 0.1 eV. In a small cell, VASP's HSE06 repeated 172 sums of the two relaxation energies to 0.3% of their mean in the wider gaps, and to 0.5% in the narrower. In one more it ended in another electronic state, and was 55% higher. A barrier that rests on an extended curve is rough. Searching 47 defects again, with three times the random moves, found a state that was over 0.1 eV lower at 5 of their 154 stable charges (3%), all in oxides.", "definitions": "Q is the mass-weighted distance along the straight line from the higher charge's minimum (x = 0) to the lower's (x = 1). A charge's relaxation energy is its energy at the other's structure above its own minimum. Its phonon energy is from the cell's curvature along Q about that minimum, and its Huang–Rhys factor counts the phonons in its relaxation. A barrier on the curves is the least classical energy at which the two states meet, with the carrier at its band's edge. Tunnelling or a crossing off the line can make a real activation energy far lower, and a repulsive centre's field adds to it. Marcus's is (released − λ)²/4λ, for the mean relaxation energy λ, where the two are within twofold. A capture is inverted if it releases more than the final charge's relaxation energy. Light's energies are vertical ones, between the level and that band's edge. They're given where they lie in the gap and both charges keep the carrier on the defect, and don't show that it glows. A width is at half height, for a Gaussian. It takes one vibration along the line for all those in the cell, and so is narrower than they would give wherever soft and stiff ones both take part. A cross-section is for direct capture by many phonons alone, into one final structure, and is the coefficient over √(3kT/m), with the density-of-states mass. It leaves out capture through excited or hydrogen-like states, other vibrations, Auger capture and light, so a real one can be far larger. The carrier is taken to be in its band, though many oxides trap holes by themselves. A host's atom between the sites, with an empty site beside it, has sometimes just swung aside by about 1 Å, with its bonds whole. A small v is a vacancy.", "notes_with_values_in_HSE06_unless_they_name_another_method": ["In this host HSE06 traps a hole with no defect, about 0.11 eV from its band's edge. So a defect binds one only by as much as its level is deeper than that.", "Some of these results are doubtful; see the notes after them."], "band_gap_eV": {"HSE06": 5.72, "DD-r²SCAN": 6.58, "HISS": 6.58, "r²SCAN": 4.59}, "level_above_valence_band_eV": {"HSE06": 2.37, "DD-r²SCAN": 2.81, "HISS": 2.9, "r²SCAN": 1.66}, "distance_between_the_minima_u½Å": {"HSE06": 3.46, "DD-r²SCAN": 3.51, "HISS": 3.53, "r²SCAN": 3.35}, "longest_move_of_an_atom_Å": {"HSE06": 0.25, "DD-r²SCAN": 0.26, "HISS": 0.26, "r²SCAN": 0.25}, "part_of_each_relaxation_energy_from_ions_beyond_the_cell_eV": 0.28, "states": [{"charge": 3, "net_spin_μB": 1, "structure_in_HSE06": "One Hf lies between the sites, with 6 O at 1.99 to 2.27 Å and 1 Te at 2.72 Å. One Te lies between the sites, with 2 O at 1.93 to 2.27 Å and 5 Hf at 2.72 to 3.27 Å. A 4-fold site of O is empty, 3.39 Å from the Hf and 1.15 Å from the Te. A 7-fold site of Hf is empty, 1.55 Å from the Hf and 1.32 Å from the Te. The two empty sites are 2.24 Å apart. Those two atoms are 2.72 Å apart.", "relaxation_energy_eV": {"HSE06": 1.17, "DD-r²SCAN": 1.21, "HISS": 1.27, "r²SCAN": 1.08}, "phonon_energy_meV": {"HSE06": 27, "DD-r²SCAN": 27, "HISS": 28, "r²SCAN": 26}, "Huang_Rhys_factor": {"HSE06": 37.0, "DD-r²SCAN": 38.0, "HISS": 39.0, "r²SCAN": 34.0}}, {"charge": 2, "net_spin_μB": 0, "structure_in_HSE06": "One Hf lies between the sites, with 6 O at 1.99 to 2.27 Å and 1 Te at 2.73 Å. One Te lies 0.99 Å from a 4-fold site of O, with 1 O at 1.96 Å and 5 Hf at 2.73 to 3.26 Å. A 7-fold site of Hf is empty, 1.49 Å from the Hf and 1.46 Å from the Te. Those two atoms are 2.73 Å apart.", "relaxation_energy_eV": {"HSE06": 1.34, "DD-r²SCAN": 1.4, "HISS": 1.46, "r²SCAN": 1.25}, "phonon_energy_meV": {"HSE06": 27, "DD-r²SCAN": 27, "HISS": 27, "r²SCAN": 26}, "Huang_Rhys_factor": {"HSE06": 43.0, "DD-r²SCAN": 45.0, "HISS": 46.0, "r²SCAN": 40.0}}], "electron_capture": {"reaction": "Te_O(+3) + e⁻ → Te_O(+2)", "centre": "attractive", "energy_released_eV": {"HSE06": 3.35, "DD-r²SCAN": 3.77, "HISS": 3.68, "r²SCAN": 2.93}, "barrier_rests_on_an_extended_curve_in": "DD-r²SCAN and r²SCAN", "Marcus's_barrier_eV": {"HSE06": 0.87, "DD-r²SCAN": 1.16, "HISS": 0.98, "r²SCAN": 0.67}, "emitted_light_eV": {"HSE06": 2.01, "DD-r²SCAN": 2.37, "HISS": 2.22, "r²SCAN": 1.68}, "its_width_at_0_K_eV": {"HSE06": 0.55, "DD-r²SCAN": 0.56, "HISS": 0.57, "r²SCAN": 0.53}, "absorbed_light_that_frees_the_carrier_eV": {"HSE06": 4.52, "DD-r²SCAN": 4.99, "HISS": 4.95, "r²SCAN": 4.01}, "doubts_on_the_cross_section": "An attractive centre often captures much faster through its hydrogen-like states.", "direct_multiphonon_cross_section_at_300_K_cm²": {"HSE06": 5.2e-22, "DD-r²SCAN": 1.5e-24, "HISS": 4.9e-23, "r²SCAN": 5.5e-20}, "its_range_among_the_hybrids_in_decades": 2.5, "in_HSE06": {"coupling_eV_per_u½Å": 0.0082, "coupling_taken_at": "Te_O(+2)", "Sommerfeld_factor_at_300_K": 31.0, "coefficient_at_300_K_cm³_per_s": 4.9e-15, "cross_section_cm²": {"150 K": 2.3e-23, "450 K": 9.3e-21}, "its_activation_energy_near_300_K_eV": 0.17}}, "hole_capture": {"reaction": "Te_O(+2) + h⁺ → Te_O(+3)", "centre": "repulsive", "energy_released_eV": {"HSE06": 2.37, "DD-r²SCAN": 2.81, "HISS": 2.9, "r²SCAN": 1.66}, "Marcus's_barrier_eV": {"HSE06": 0.25, "DD-r²SCAN": 0.43, "HISS": 0.43, "r²SCAN": 0.05}, "emitted_light_eV": {"HSE06": 1.2, "DD-r²SCAN": 1.59, "HISS": 1.63, "r²SCAN": 0.58}, "its_width_at_0_K_eV": {"HSE06": 0.48, "DD-r²SCAN": 0.49, "HISS": 0.5}, "absorbed_light_that_frees_the_carrier_eV": {"HSE06": 3.71, "DD-r²SCAN": 4.21, "HISS": 4.36, "r²SCAN": 2.91}, "doubts_on_the_cross_section": "A point charge overstates the repulsion of so heavy or weakly screened a carrier.", "direct_multiphonon_cross_section_at_300_K_cm²": {"HSE06": "under 1e-24", "DD-r²SCAN": "under 1e-24", "HISS": "under 1e-24", "r²SCAN": 2.6e-22}, "in_HSE06": {"coupling_eV_per_u½Å": 0.0031, "coupling_taken_at": "Te_O(+3)", "Sommerfeld_factor_at_300_K": 6.9e-06}}, "agreement_between_methods": {"the_level_lies": {"in the gap's lower half": "HSE06, DD-r²SCAN, HISS and r²SCAN"}, "the_lower_barrier_on_the_curves_is": {"the hole's": "HSE06, DD-r²SCAN, HISS and r²SCAN"}, "the_electron's_capture_is": {"inverted": "HSE06, DD-r²SCAN, HISS and r²SCAN"}, "the_hole's_capture_is": {"inverted": "HSE06, DD-r²SCAN, HISS and r²SCAN"}, "range_of_λ_among_the_hybrids_as_percent_of_its_mean": 8}, "atoms_in_HSE06": {"orbital_that_takes_the_carrier": "By Löwdin's projections at x = 0.5 and one k-point, which can make like atoms differ, it has 45% on Te1 (mostly p), 17% on O8 (mostly p), 8% on Hf4 (mostly d) and 7% on Hf2 (mostly d), and 2% on the half of the atoms that is furthest from the defect.", "bonds_and_near_distances_that_change_most_Å_from_+3_to_+2": ["Te1–O8 2.27 → 2.69", "Hf2–Te1 2.998 → 2.813", "Hf6–Te1 3.875 → 4.052", "Hf5–Te1 3.264 → 3.372", "Hf6–O8 2.108 → 2.013", "Hf3–Te1 3.268 → 3.181", "Hf4–O8 2.324 → 2.247"], "columns": "atom | place at x = 0, in Å from the defect's middle | move to x = 1, in Å | moments at x = 0 and 1, in μB | Bader charges likewise", "nearest_atoms": ["Hf1 | 1.01 -0.34 -1.53 | -0.02 0.00 0.06 | 0.00 0.00 | 2.60 2.60", "Te1 | -0.29 -0.01 0.83 | 0.02 0.21 0.05 | 0.42 0.00 | 0.70 0.19", "O1 | 0.86 -1.12 1.91 | -0.03 0.07 0.01 | 0.00 0.00 | -1.28 -1.28", "O2 | 1.38 -2.21 -0.95 | -0.01 -0.01 0.01 | 0.00 0.00 | -1.33 -1.33", "O3 | 2.13 0.38 -0.01 | 0.11 -0.06 -0.03 | 0.04 0.00 | -1.35 -1.35", "O4 | -0.53 1.01 -1.78 | -0.02 -0.01 -0.02 | 0.00 0.00 | -1.40 -1.40", "O5 | 2.18 1.17 -2.47 | -0.01 -0.01 0.01 | 0.00 0.00 | -1.39 -1.39", "O6 | 1.70 -1.17 -3.38 | -0.01 0.01 0.02 | 0.00 0.00 | -1.39 -1.39", "O7 | -0.82 -1.59 -2.00 | -0.01 0.00 0.02 | 0.00 0.00 | -1.40 -1.40", "Hf2 | -0.22 2.49 2.48 | 0.02 0.02 -0.01 | 0.07 0.00 | 2.69 2.65", "O8 | -1.57 -1.89 0.96 | -0.18 -0.17 0.07 | 0.20 0.00 | -1.31 -1.36", "O9 | -3.02 0.51 0.17 | -0.09 0.02 -0.04 | 0.02 0.00 | -1.37 -1.37", "O10 | -1.34 3.22 0.74 | -0.03 0.05 -0.01 | 0.01 0.00 | -1.43 -1.43", "Hf3 | -2.17 2.08 -0.83 | -0.02 -0.01 0.00 | 0.01 0.00 | 2.76 2.75", "Hf4 | -2.71 -0.26 2.15 | 0.04 -0.05 -0.05 | 0.08 0.00 | 2.66 2.65", "Hf5 | -0.32 -2.85 2.45 | -0.02 0.04 -0.04 | 0.01 0.00 | 2.79 2.78", "Hf6 | -2.00 -3.15 -0.68 | -0.01 0.01 0.03 | 0.02 0.00 | 2.79 2.78"]}, "curves_in_HSE06": {"columns": "x | Q in u½Å | the cell's energy in eV above its own minimum, of Te_O(+3) | of Te_O(+2). Brackets mark a point that the curve leaves out, as one charge's electrons are changing their state there or before it, and a dash one that wasn't obtained.", "points": ["-1.35 | -4.67 | 2.696 | –", "-1.06 | -3.66 | 1.456 | (4.423)", "-0.73 | -2.53 | 0.630 | 3.180", "-0.38 | -1.31 | 0.158 | 2.029", "0.00 | 0.00 | 0.000 | 1.059", "0.25 | 0.86 | 0.062 | 0.590", "0.50 | 1.73 | 0.237 | 0.259", "0.75 | 2.59 | 0.516 | 0.064", "1.00 | 3.46 | 0.888 | 0.000", "1.37 | 4.73 | 1.587 | 0.134", "1.78 | 6.16 | 2.564 | 0.592", "2.21 | 7.65 | (3.759) | 1.394", "2.67 | 9.23 | – | 2.601"]}, "host_crystal": {"primitive_cell_Å": ["5.1136 0.0000 -0.0068", "0.0000 5.1816 0.0000", "-0.8647 0.0000 5.2237"], "supercell_matrix": [[-1, 2, -1], [1, 2, 1], [2, -1, -1]], "nearest_image_Å": 12.4, "means_over_directions_in_r²SCAN": {"optical_permittivity": 4.55, "static_permittivity": 17.6, "mean_longitudinal_optical_phonon_meV": 83}, "masses_of_one_band_and_valley_in_HSE06": {"electron": {"density_of_states": 1.6, "harmonic_mean": 1.3}, "hole": {"density_of_states": 3.1, "harmonic_mean": 2.7}}}, "notes_on_the_results": {"notes_with_values_in_HSE06_unless_they_name_another_method": ["In Te_O(+3), Te has left its site.", "Te_O(+3) is never the lowest charge (a negative U), by at least 0.42 eV: +4 and +2 are equal at 2.50 eV from the valence band's edge, though their lowest states and its own aren't all on one kind of site.", "This Te_O(+2) lies 0.29 eV above the lowest that was found at that charge, which lies on site 2 of O's 2 kinds (3 Hf at a mean 2.08 Å in the crystal). The level between the two charges' lowest states, which needs a change of site, is at 2.08 eV from the valence band's edge."]}, "run_times": ["HSE06 relaxation and search for lower electronic states in our DFT code, 4 runs (144 atoms): 27 to 41 s each on one H200.", "HSE06 in our DFT code: both charges' relaxations, the points of both curves, and the searches for lower electronic states (144 atoms): 227 s on one H200.", "HSE06 relaxation of the perfect supercell, and band edges in the primitive cell, in our DFT code (144 atoms): 19 s on one H200.", "HSE06 electron–phonon couplings with the band edges in our DFT code (144 atoms): 152 s on one H200.", "DD-r²SCAN in our DFT code: both charges' relaxations, the points of both curves, and the searches for lower electronic states (144 atoms): 304 s on one H200.", "DD-r²SCAN relaxation of the perfect supercell, and band edges in the primitive cell, in our DFT code (144 atoms): 17 s on one H200.", "HISS in our DFT code: both charges' relaxations, the points of both curves, and the searches for lower electronic states (144 atoms): 288 s on one H200.", "HISS relaxation of the perfect supercell, and band edges in the primitive cell, in our DFT code (144 atoms): 49 s on one H200.", "r²SCAN in our DFT code: both charges' relaxations, the points of both curves, and the searches for lower electronic states (144 atoms): 1,242 s on 32 vCPUs (AMD EPYC).", "r²SCAN relaxation of the perfect supercell, and band edges in the primitive cell, in our DFT code (144 atoms): 20 s on 32 vCPUs (AMD EPYC)."]}